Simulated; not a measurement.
{"formula": "Mo2Zn2Al7", "space_group": "C2/m", "property": "Bader charges", "method": {"name": "r²SCAN, with Bader's analysis of the density", "program": "our DFT code", "known_error": "In our tests on over 100 crystals, our DFT code's and VASP's mean charges of an element differed by 0.01 e in the median, and by about 0.3 e at most, in perchlorates, where our DFT code's match a calculation with all the electrons."}, "notes": ["Sites are numbered by element in the order of the structure's list, and are given only where an element's atoms differ by 0.05 e or more.", "A Bader charge is not an oxidation state: in a salt it's usually smaller, and in an alloy it also counts how the atoms share the space.", "Our own script averages the atoms' charges, and gives any maximum of the density on a bond between two like atoms of a non-metal or metalloid to those atoms.", "Electrons between the atoms, as in an electride, count as an atom's unless the density has a maximum there."], "structure": {"cell": {"a": 6.688, "b": 8.314, "c": 6.601, "beta": 110.25}, "sites": [["Mo", "4i", 0.3992, 0, 0.7005], ["Zn", "4g", 0, 0.2718, 0], ["Al", "2c", 0, 0, 0.5], ["Al", "4i", 0.1951, 0, 0.9762], ["Al", "8j", 0.1997, 0.3055, 0.6588]], "relaxed_in": "r²SCAN", "starting_structure": "a calculated one from the Alexandria database"}, "values": {"mean_charges_e": {"Mo": -2.31, "Zn": -1.11, "Al": 0.98}, "charges_of_unlike_sites_e": {"Al1": 1.12, "Al2": 1.01, "Al3": 0.92}, "mean_basin_volumes_Å3": {"Mo": 27.1, "Zn": 19.1, "Al": 11.4}}, "ground_state": {"method": "r²SCAN", "program": "our DFT code", "energy_above_hull_meV_per_atom": 79, "magnetic_order": "none"}, "run_times": {"this_property": ["Our DFT code, r²SCAN single point with Bader charges (11 atoms, 567 k-points): 17 s on 16 vCPUs (AMD EPYC)."]}}